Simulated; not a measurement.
{"formula": "Ba2TmInSe5", "space_group": "Cmc2_1", "property": "surface energy and band edges", "of": {"face": "(1 0 0)", "termination": "half a plane of Ba2TmInSe5, with Ba2TmInSe5 at 2.12 Å beneath it as cut"}, "method": {"name": "r²SCAN+rVV10 on a slab, with HSE06 for the band edges that are marked so", "program": "our DFT code", "known_error": "In our tests on ten faces, ionisation energies were on average 0.4 eV off in HSE06 and 0.8 in r²SCAN, and up to 1.1 and 1.7 too low (MgO), and seven faces' affinities 0.3 and 0.4 eV off on average, and up to 0.9 and 1.2; the surface energy is untested."}, "notes": ["The band edges are the crystal's own, and leave out the face's states in the gap.", "The cut leaves half of one plane on each side, and a face that ends in a whole plane can have very different values.", "The cut breaks 9.6 Ba–Se (3.25 to 3.54 Å), 3.2 Tm–Se (2.80 to 2.91 Å) and 1.6 In–Se (2.61 Å) bonds per nm², for the two new faces together.", "The band edges leave out the 4f levels of Tm, which may really lie in the gap and set the ionisation energy or the affinity.", "The slab is bare and stoichiometric. A learned potential (PET-OMat) chose its cut and starting positions, from which r²SCAN+rVV10 relaxed it, with its middle held. A reconstruction may have been missed.", "The remaining notes are on the crystal's structure and ground state.", "Tm is calculated as trivalent, with its 4f electrons held in the core, so their moment and levels are left out. Its PAW file is pslibrary's, regenerated with an added f projector that was set by agreement with VASP.", "Tm's empty 4f level may really lie below the conduction band, and narrow the gap.", "The gap in r²SCAN+rVV10 is typically 20 to 30% too narrow, by our tests."], "values": {"surface_energy_J_per_m2": 0.83, "ionisation_energy_eV": 5.03, "electron_affinity_eV": 3.4, "ionisation_energy_hse06_eV": 5.28, "electron_affinity_hse06_eV": 3.19, "gap_at_face_eV": 1.37, "filled_surface_states_above_valence_top_eV": 0.26, "tensile_surface_stress_averaged_over_directions_N_per_m": 0.3, "outer_atoms_move_out_from_slab_middle_A": {"Ba": -0.11, "Tm": -0.59, "In": -0.28, "Se": {"least": -0.13, "greatest": 0.31}}}, "structure": {"cell": {"a": 4.24, "b": 18.746, "c": 13.303}, "sites": [["Ba", "4a", 0, 0.1178, 0], ["Ba", "4a", 0, 0.1334, 0.3689], ["Tm", "4a", 0, 0.2108, 0.6641], ["In", "4a", 0, 0.4478, 0.2445], ["Se", "4a", 0, 0.0515, 0.6304], ["Se", "4a", 0, 0.2911, 0.0268], ["Se", "4a", 0, 0.3119, 0.3108], ["Se", "4a", 0, 0.3551, 0.6816], ["Se", "4a", 0, 0.495, 0.9158]], "relaxed_in": "r²SCAN+rVV10", "starting_structure": "a calculated one from the Open Quantum Materials Database", "slab": {"atoms": 144, "thickness_A": 17.0, "surface_cell": {"a": 13.3, "b": 18.75, "gamma": 90.0}}}, "ground_state": {"method": "r²SCAN+rVV10", "program": "our DFT code", "energy_above_hull_meV_per_atom": 0, "magnetic_order_without_4f_moments": "none"}, "run_times": {"this_property": ["The learned potential PET-OMat, first guess at the structure, which DFT may not use (18 atoms): 10 s on 4 vCPUs (Intel Xeon).", "The learned potential PET-OMat, screening and relaxations of candidate slabs, 4 runs (at most 128 atoms): from 54 s (1 face) to 5.9 min (14 faces) on 16 vCPUs, summing to 9.8 min.", "Our DFT code, r²SCAN+rVV10 relaxation in a fixed cell, 4 runs (cell with vacuum): from 39 s (36 atoms, 8 k-points, 6 steps) to 6.2 min (144 atoms, 2 k-points, 7 steps) on 16 vCPUs, summing to 11 min.", "Our DFT code, r²SCAN+rVV10 single point, 11 runs: from 27 s (36 atoms, 10 k-points, cell with vacuum) to 4.7 min (36 atoms, 78 k-points, cell with vacuum) on 16 vCPUs, summing to 21 min.", "Our DFT code, r²SCAN+rVV10 single point, 5 runs: from 28 s (18 atoms, 30 k-points) to 76 s (36 atoms, 3 k-points, cell with vacuum) on 4 vCPUs, summing to 3.7 min.", "Our DFT code, r²SCAN+rVV10 single point with band energies, 2 runs (cell with vacuum): 2.3 min (54 atoms, 10 k-points, bands at 21 k-points) and 13 min (144 atoms, 4 k-points, bands at 9 k-points) on 16 vCPUs (AMD EPYC).", "Our DFT code, r²SCAN+rVV10 single point with band energies, 2 runs (18 atoms, 20 k-points, bands at 1 k-point): 20 to 21 s each on 4 vCPUs (AMD EPYC).", "Our DFT code, HSE06 single point, 2 runs: 1.7 min (18 atoms, 20 k-points) and 33 min (90 atoms, 1 k-point, cell with vacuum) on 32 vCPUs (Intel Xeon).", "Our DFT code, HSE06 single point (36 atoms, 3 k-points, cell with vacuum): 12 min on 16 vCPUs (AMD EPYC).", "Together these used 37 vCPU-hours.", "These runs were for 4 cuts of its faces together."]}}